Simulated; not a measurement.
{"formula": "Pt2RhO6", "space_group": "C2/m", "property": "a calculation that gave no result", "of": {"calculation": "magnetocrystalline anisotropy", "settings": {"functional": "r2SCAN", "self-consistent": false}}, "method": {"name": "magnetocrystalline anisotropy, for the crystal as relaxed in r²SCAN+rVV10", "program": "dft"}, "notes": ["The remaining notes are on the crystal's structure and ground state.", "Without a U, the gap in r²SCAN+rVV10 of a compound with moments on an open d shell can be several times too narrow.", "The magnetic orders were compared without spin–orbit coupling, which is strong on Rh, and can change which is lowest.", "r²SCAN+rVV10 can choose the wrong magnetic order, or give one to a crystal that really has none."], "structure": {"cell": {"a": 12.315, "b": 3.095, "c": 5.501, "beta": 92.63}, "sites": [["Pt", "4i", 0.3335, 0, 0.6685], ["Rh", "2a", 0, 0, 0], ["O", "4i", 0.1604, 0, 0.0968], ["O", "4i", 0.1724, 0, 0.5687], ["O", "4i", 0.4914, 0, 0.7695]], "relaxed_in": "r²SCAN+rVV10", "starting_structure": "a calculated one from the Alexandria database"}, "ground_state": {"method": "r²SCAN+rVV10", "program": "dft", "energy_above_hull_meV_per_atom": 129, "magnetic_order": "antiferromagnetic"}, "notes_on_the_results": {"notes": ["The anisotropy is not settled, since second variation couldn't be solved, and self-consistent runs alone aren't made for an order of so low a symmetry. The finest k-mesh has 80 points, with a smearing of 0.05 eV."]}, "run_times": {"this_calculation": ["r²SCAN single point with force-theorem magnetic anisotropy, stopped by an error (18 atoms, 80 k-points, spin-polarised): 41 s on 16 vCPUs (AMD EPYC).", "r²SCAN single point (18 atoms, 80 k-points, spin-polarised): 28 s on 16 vCPUs (Intel Xeon).", "pymatgen, Ewald sums of magnetic dipoles: 1 s on 4 vCPUs (Intel Xeon).", "Together these used 18 vCPU-minutes."]}}